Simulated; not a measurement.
{"formula": "Cr2Si2O7", "space_group": "C2/m", "property": "effective masses", "method": {"name": "r²SCAN+U without spin–orbit coupling or phonons, as the bare bands' conductivity masses, averaged over each edge's carriers at 300 K", "program": "The DFT code and BoltzTraP2 26.3.1"}, "notes": ["A carrier's mass is the harmonic mean over directions.", "The distance to the next band is the least at one k-point, among the states within 0.1 eV of the edge.", "The moments are held in their order, which a real crystal may have lost at 300 K. Another order, even of nearly the same energy, can halve or double a heavy mass.", "These masses can depend strongly on the U, and with the same U two codes differed by a quarter in one of our tests. Real carriers in such a crystal may hop as small polarons, which are left out.", "Coordinates of k are in the reciprocal axes of the conventional cell.", "The remaining notes are on the crystal's structure and ground state.", "In our tests on oxides, the gap in r²SCAN with a U missed measured ones by 0.5 eV on average, and was about as often too wide as too narrow.", "r²SCAN+U can choose the wrong magnetic order, or give one to a crystal that really has none."], "caution": "Some of these results are doubtful; see the notes after them.", "values": {"electron_mass_mₑ": 2.9, "electron_masses_by_direction_mₑ": {"at 22° from the normal to the ab plane": 1.9, "along b": 2.2, "at 11° from [10−1]": 23}, "electron_density_of_states_mass_mₑ": 4.0, "effective_density_of_conduction_states_at_300_K_per_cm3": 2e+20, "conduction_bottom_at": "zone-boundary point k = (0, 1, 0.5)", "distance_to_the_next_conduction_band_of_its_spin_eV": 0.11, "hole_mass_mₑ": 5.5, "hole_masses_by_direction_mₑ": {"along b": 4.0, "at 12° from [10−1]": 5.1, "at 5° from [101]": 10}, "hole_density_of_states_mass_mₑ": 9.7, "effective_density_of_valence_states_at_300_K_per_cm3": 7.6e+20, "valence_top_at": "near k = (0.3, 0, −0.25)", "distance_to_the_next_valence_band_of_its_spin_eV": 0.14}, "structure": {"cell": {"a": 6.175, "b": 8.244, "c": 4.623, "beta": 101.5}, "sites": [["Cr", "4g", 0, 0.3155, 0], ["Si", "4i", 0.232, 0, 0.4048], ["O", "2c", 0, 0, 0.5], ["O", "4i", 0.3988, 0, 0.7305], ["O", "8j", 0.2406, 0.1651, 0.2122]], "relaxed_in": "r²SCAN+U (U = 1 eV on Cr)", "starting_structure": "a calculated one from the Alexandria database"}, "ground_state": {"method": "r²SCAN+U", "program": "dft", "energy_above_hull_meV_per_atom": 86, "magnetic_order": "antiferromagnetic"}, "notes_on_the_results": {"notes": ["The remaining notes are on the crystal's structure and ground state.", "In rougher runs, whose k-points may differ, another magnetic order lies only 0.1 meV per Cr below the one that is given, and has a gap in r²SCAN+U that is about 0.3 eV narrower."], "on_the_method": {"known_error": "We have no test on magnets or on bands as narrow as its holes', whose masses depend strongly on the functional and the U, and whose real carriers often hop as small polarons."}}, "run_times": {"this_property": ["r²SCAN+U single point with band energies, 6 runs (11 atoms, 360 k-points, spin-polarised): from 10 s (bands at 1 k-point) to 26 s (bands at 320 k-points) on 16 vCPUs, summing to 1.9 min.", "BoltzTraP2, band interpolation and Boltzmann transport (11 atoms, 10 bands, 468 irreducible k-points): 10 s on 4 vCPUs (AMD EPYC).", "Together these used 31 vCPU-minutes."]}}